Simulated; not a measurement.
{"formula": "Cs5PdAs2", "space_group": "P6_3/mmc", "property": "relaxed structure and formation energy", "method": {"name": "r²SCAN+rVV10", "program": "dft"}, "notes": ["A learned potential took the relaxation's first steps, and DFT finished it. No distortion of lower symmetry was looked for, except any that an order of spins or orbitals brings, so the crystal may be unstable against one.", "The hull is built from a list of measured and predicted phases of these elements, in the same method. Most of those were relaxed by a learned potential and then loosely by DFT, which in a few left the potential's cell as it was.", "In our tests the cohesive energies of 22 transition metals missed by 0.4 eV per atom on average, and a compound carries its elements' errors in proportion.", "The states at the Fermi level are averaged over about 0.1 eV.", "A label such as Cs1 counts that element's sites, in the structure's order.", "The formation energy is relative to bcc Cs, fcc Pd (ferromagnetic in r²SCAN+rVV10, unlike the real metal; the moments lower that metal by about 10 meV per Pd atom) and grey As.", "Our list of phases has no other structure of this formula, so none was compared.", "r²SCAN+rVV10 can give a metal moments that are too large, or that the real one lacks, and can choose the wrong order."], "caution": "Some of these results are doubtful; see the notes after them.", "structure": {"cell": {"a": 6.121, "c": 20.097}, "sites": [["Cs", "2c", "1/3", "2/3", 0.25], ["Cs", "4e", 0, 0, 0.1536], ["Cs", "4f", "1/3", "2/3", 0.0507], ["Pd", "2d", "1/3", "2/3", 0.75], ["As", "4f", "1/3", "2/3", 0.6286]], "relaxed_in": "r²SCAN+rVV10", "before_relaxation": {"source": "a calculated one, made by putting other elements into a structure from the Materials Project or the Crystallography Open Database and relaxing it with the learned potential PET-OMat", "space_group": "P6_3/mmc", "cell": {"a": 6.303, "c": 20.579}, "sites": [["Cs", "2c", "1/3", "2/3", 0.25], ["Cs", "4e", 0, 0, 0.153], ["Cs", "4f", "1/3", "2/3", 0.0494], ["Pd", "2d", "1/3", "2/3", 0.75], ["As", "4f", "1/3", "2/3", 0.6301]]}}, "values": {"formation_energy_eV_per_atom": -0.466, "energy_above_hull_meV_per_atom": 0, "cohesive_energy_eV_per_atom": 2.27, "band_gap_eV": 0.0, "states_at_fermi_level_per_eV_per_atom": 0.6, "unenhanced_sommerfeld_coefficient_mJ_per_K2_per_mol_of_atoms": 1.41, "density_g_per_cm3": 4.69, "volume_Å3_per_atom": 40.76, "magnetic_order": "ferromagnetic", "kind_of_order_is_decided_in_this_method": false, "net_moment_μB_per_formula_unit": 0.99, "dimensions_of_bonding": 3, "is_polar": false, "nearest_neighbours_Å": {"Pd–As": 2.44, "Cs–Pd": 3.53, "Cs–As": 3.57}, "neighbours": {"Cs1": "3 Pd at 3.53 Å and 8 Cs (2 at 4.00 and 6 at 4.03 Å)", "Cs2": "3 As at 3.57 Å, 7 Cs (1 at 3.88, 3 at 4.03 and 3 at 4.09 Å) and 3 Pd at 4.03 Å", "Cs3": "4 As (1 at 3.61 and 3 at 3.87 Å) and 7 Cs (1 at 4.00, 3 at 4.08 and 3 at 4.09 Å) [CsAs₄ tetrahedron, angles 105 to 114°]", "Pd": "2 As at 2.44 Å (180° apart) and 3 Cs at 3.53 Å", "As": "1 Pd at 2.44 Å and 7 Cs (3 at 3.57, 1 at 3.61 and 3 at 3.87 Å) [AsPdCs₇ cube]"}, "lowest_mixture_of_other_formulas": [{"formula": "Cs3As", "space_group": "P6_3cm", "share_of_atoms": 0.5, "formation_energy_eV_per_atom": -0.464, "structure_is_from": "the Materials Project"}, {"formula": "Cs2PdAs", "space_group": "Amm2", "share_of_atoms": 0.5, "formation_energy_eV_per_atom": -0.466, "structure_is_from": "Alexandria"}], "energy_above_that_mixture_meV_per_atom": 0}, "notes_on_the_results": {"notes": ["The relaxed crystal is itself among the listed phases, one built by analogy with a form of K₅CuAs₂.", "The magnetic order is undecided, since the lowest states are too close to rank with confidence."], "on_the_method": {"known_error": "On compounds with a large volume per atom in our tests, it missed measured formation enthalpies by 0.06 eV per atom and volumes by 1.7% on average. Its competing phases and elements may have used any of our builds. Put on one zero, their energies agreed within 0.13 meV per atom in nine of ten, but about one magnetic run in fifty ended in another state."}}, "run_times": {"relaxation_and_ground_state": ["The learned potential PET-MAD, first guess at the structure, which DFT may not use (16 atoms): 18 s on 4 vCPUs (AMD EPYC).", "r²SCAN+rVV10 single point, 2 runs (16 atoms): 24 s (72 k-points, light settings) and 43 s (32 k-points, spin-polarised) on 4 vCPUs (Intel Xeon).", "r²SCAN+rVV10 single point, 6 runs (spin-polarised, light settings): from 12 s (16 atoms, 72 k-points) to 64 s (32 atoms, 36 k-points) on 16 vCPUs (Intel Xeon), summing to 3.3 min.", "r²SCAN+rVV10 relaxation, 4 runs (spin-polarised): from 25 s (16 atoms, 192 k-points, 2 steps) to 2.1 min (32 atoms, 128 k-points, 2 steps) on 16 vCPUs (Intel Xeon), summing to 4.1 min.", "r²SCAN+rVV10 single point with band energies, 3 runs (16 atoms, 256 k-points, spin-polarised): from 47 s (bands at 10 k-points) to 63 s (bands at 63 k-points) on 16 vCPUs (Intel Xeon), summing to 2.7 min.", "Together these used 2.8 vCPU-hours."]}}